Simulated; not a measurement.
{"formula": "Ta4VRu3", "space_group": "P4/mmm", "property": "relaxed structure and formation energy", "method": {"name": "r²SCAN", "program": "our DFT code", "known_error": "On alloys and other crystals with few anions or none in our tests, it missed measured formation enthalpies by 0.05 eV per atom and volumes by 1.5% on average. Its competing phases and elements may have used one too. Put on one zero, their energies agreed within 0.13 meV per atom in nine of ten, but about one magnetic run in fifty ended in another state."}, "notes": ["A learned potential took the relaxation's first steps, and DFT finished it. No distortion of lower symmetry was looked for, except any that an order of spins or orbitals brings, so the crystal may be unstable against one.", "The values with spin–orbit coupling rest on a further run, with no atom moved. All the others leave it out. In our tests on six compounds, our DFT code and VASP differed by 0.01 eV per atom on average in the coupling's effect on the formation energy.", "The hull is built from a list of measured and predicted phases of these elements, in the same method. Most of those were relaxed by a learned potential and then loosely by DFT, which in a few left the potential's cell as it was.", "In our tests the cohesive energies of 22 transition metals missed by 0.4 eV per atom on average, and a compound carries its elements' errors in proportion.", "The states at the Fermi level are averaged over about 0.1 eV.", "A label such as Ru1 counts that element's sites, in the structure's order.", "The formation energy is relative to bcc Ta, bcc V and hcp Ru."], "caution": "Some of these results are doubtful; see the notes after them.", "structure": {"cell": {"a": 4.445, "c": 6.307}, "sites": [["Ta", "4i", 0, 0.5, 0.2447], ["V", "1a", 0, 0, 0], ["Ru", "1b", 0, 0, 0.5], ["Ru", "1c", 0.5, 0.5, 0], ["Ru", "1d", 0.5, 0.5, 0.5]], "relaxed_in": "r²SCAN", "before_relaxation": {"source": "a guess, made by putting other elements into another crystal's structure, and relaxing or resizing it with learned potentials", "space_group": "P4/mmm", "cell": {"a": 4.454, "c": 6.304}, "sites": [["Ta", "4i", 0, 0.5, 0.2445], ["V", "1a", 0, 0, 0], ["Ru", "1b", 0, 0, 0.5], ["Ru", "1c", 0.5, 0.5, 0], ["Ru", "1d", 0.5, 0.5, 0.5]]}}, "values": {"formation_energy_eV_per_atom": -0.398, "energy_above_hull_meV_per_atom": 5, "cohesive_energy_eV_per_atom": 7.32, "band_gap_eV": 0.0, "states_at_fermi_level_per_eV_per_atom": 0.5, "unenhanced_sommerfeld_coefficient_mJ_per_K2_per_mol_of_atoms": 1.18, "density_g_per_cm3": 14.37, "volume_Å3_per_atom": 15.57, "magnetic_order": "none", "formation_energy_with_spin_orbit_eV_per_atom": -0.408, "band_gap_with_spin_orbit_eV": 0.0, "states_at_fermi_level_with_spin_orbit_per_eV_per_atom": 0.5, "dimensions_of_bonding": 3, "is_polar": false, "nearest_neighbours_Å": {"Ta–Ru": 2.71, "Ta–V": 2.71}, "neighbours": {"Ta": "2 V at 2.71 Å, 6 Ru (2 at 2.71 and 4 at 2.74 Å) and 6 Ta (1 at 3.09, 4 at 3.14 and 1 at 3.22 Å)", "V": "8 Ta at 2.71 Å and 6 Ru (4 at 3.14 and 2 at 3.15 Å)", "Ru1": "8 Ta at 2.74 Å, 4 Ru at 3.14 Å and 2 V at 3.15 Å", "Ru2": "8 Ta at 2.71 Å, 4 V at 3.14 Å and 2 Ru at 3.15 Å", "Ru3": "8 Ta at 2.74 Å and 6 Ru (4 at 3.14 and 2 at 3.15 Å)"}, "lowest_mixture_of_other_formulas": [{"formula": "Ta3VRu2", "space_group": "Cmmm", "share_of_atoms": 0.75, "formation_energy_eV_per_atom": -0.393, "structure_is_from": "our own calculations"}, {"formula": "TaRu", "space_group": "P2/m", "share_of_atoms": 0.25, "formation_energy_eV_per_atom": -0.429, "structure_is_from": "our own calculations"}], "energy_above_that_mixture_meV_per_atom": 5}, "notes_on_the_results": {"notes": ["Learned potentials relaxed some other structures of this formula and put them higher, and DFT didn't calculate them, so one may still be lower. The nearest is in space group Pmmm, and is estimated to lie about 25 meV per atom higher.", "The relaxed crystal is itself among the listed phases, one built by analogy with a form of Ta₄NbRu₃.", "No lower state came from starting with parallel or opposed spins."]}, "run_times": {"relaxation_and_ground_state": ["The learned potential PET-OMat, first guess at the structure, which DFT may not use (8 atoms): 8 s on 4 vCPUs (Intel Xeon).", "Our DFT code, r²SCAN single point, 9 runs: from 8 s (8 atoms, 256 k-points, light settings) to 47 s (16 atoms, 128 k-points, spin-polarised, light settings) on 4 vCPUs (AMD EPYC), summing to 2.9 min.", "Our DFT code, r²SCAN single point (16 atoms, 128 k-points, spin-polarised, light settings): 15 s on 16 vCPUs (AMD EPYC).", "Our DFT code, r²SCAN relaxation (8 atoms, 294 k-points, 5 steps): 15 s on 4 vCPUs (AMD EPYC).", "Our DFT code, r²SCAN single point with band energies (8 atoms, 392 k-points, bands at 186 k-points): 16 s on 4 vCPUs (AMD EPYC).", "Our DFT code, r²SCAN single point with density of states (8 atoms, 245 k-points, 1,960-point k-mesh for the density of states): 11 s on 4 vCPUs (AMD EPYC).", "Our DFT code, r²SCAN+SOC single point with density of states (8 atoms, 245 k-points, 1,960-point k-mesh for the density of states): 22 s on 16 vCPUs (AMD EPYC).", "Together these used 25 vCPU-minutes."]}}